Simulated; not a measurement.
{"step": "TiH(NH)* → Ti(NH)* + H*", "face": "TiN(100)", "about": "Part of a network of reactions for the thermal atomic layer deposition of TiN on itself. The slab was cut from the crystal at rev-vdW-DF2's lattice (a = 4.230 Å), and is 6.4 Å thick, with its lowest 50% of atoms held and N and Ti outermost. In rev-vdW-DF2 it had the lowest surface energy of 6 endings with the film's own formula, of 6 low-index faces that aren't polar, each in its smallest cell. In rev-vdW-DF2's tests of this slab with Cl, CO and an adatom, a finer k-mesh than the energies' moved an energy of adsorption by up to 0.03 eV (1.4%), a wider cell (where the site was the same) by 0.010 eV (0.5%), and more held layers by 0.12 eV (6.2%), where the percentages are of those energies' mean size. Its low work function can bring the program's warning of density in the vacuum, but 7.5 Å more vacuum moved the energies of NH₃, NH₂ and Br by under 0.001 eV (0.1% of their binding). Vibrations are taken on a rigid slab, so by the reduced mass the stretch of a bond to one of its N, other than H's, can be a quarter or more too low.", "method": "Plane-wave PAW DFT in our DFT code. rev-vdW-DF2 made the structures and vibrations, from starts that learned potentials proposed, and r²SCAN+rVV10, optB88-vdW and RPBE are single points on those structures. optB88-vdW is close kin to rev-vdW-DF2, so their agreement shows little, and RPBE has no dispersion, so it binds large fragments too weakly. A star marks what is adsorbed. Each fragment is alone in its cell on a clean face, where a film that grows is crowded and rough. Energies are electronic, with no zero-point energy unless they say so. The slab is Ti48N48, with its lowest 48 atoms held, in a cell of 1.07 nm² by 22.5 Å, with a dipole correction. Its k-mesh is 2×2 shifted for structures and 3×3 for energies, which are extrapolated from a Gaussian smearing of 0.2 eV. Each energy had a search for lower electronic states. rev-vdW-DF2's also tested for a magnet, and the other methods have spin only where it found one. Wavenumbers are with the slab held still, so by the reduced mass the stretch of a bond to one of its atoms is too low, by up to about half where that atom is much the lighter. Reactants and products are each at their lowest found, and apart, from runs that aren't among those timed here. Atoms count as bonded within 1.22 times the sum of their covalent radii plus 0.1 Å, and hollows of different stacking aren't told apart.", "search": "The learned potential PET-MAD began 18 scans and 40 guesses with the bonds half made, and refined the lowest, which it also tried at 24 other places. Another learned potential climbed from 32 copies of the lowest tops. DFT tried 3 of the lowest paths, and a lower one may exist. Moves between sites and conformers are taken to be faster than the step. One calculator jumped between all these structures, which is the likely cause of any warning on its trajectory's energy.", "known_errors": ["Against 15 barriers of small molecules on Ru, Rh, Ir and NiAl, derived from measurements (three are those of functionals that match molecular beams, one of them RPBE), the mean absolute error was 0.41 eV (46% of the mean size) in rev-vdW-DF2, 0.50 (55%) in r²SCAN+rVV10, 0.35 (39%) in optB88-vdW and 0.16 (18%) in RPBE. On average rev-vdW-DF2 put the 7 from the gas 0.56 eV (77%) too low, the 5 splittings on the surface 0.29 eV (31%) too low and the 3 recombinations 0.28 eV (22%) too high. In rev-vdW-DF2, 29 differences between them of over 0.2 eV (0.87 on average) were 58% off, and 86% had the right sign. So rev-vdW-DF2 missed our pass mark (0.2 eV and 25%, with differences under 50% off and 85% right in sign). RPBE met it. Trends between faces are barely tested. No measured case had a halogen, a precursor or a large ligand, or was on Mo or a silicide.", "In all 26 whole reactions that were checked against tabulated enthalpies (of metal halides, carbonyls and RuO₄), all four methods put the way from the gaseous precursor to the film too far uphill, by a mean 1.6 to 1.9 eV a molecule (47% to 57% of the mean size). Their spread doesn't show this error, and how it's shared among the steps is unknown.", "A random 162 steps were searched again on PET-MAD alone, about three times as hard and from another seed. In rev-vdW-DF2 its top was over 0.1 eV lower (about 14% of a typical barrier) in 24, and that much higher in 11. Only 10 of the lower ones were converged saddles that lead to the products, and those were at most 0.5 eV lower.", "As a test of the program alone, VASP made r²SCAN+rVV10 single points on the same structures for 1099 steps of smaller fragments without spin. Its barriers differed from our DFT code's by a mean 0.004 eV (0.6% of their mean size), and by at most 0.03."], "outcome": "The top is a saddle that was converged on DFT's forces, with a negative curvature along its mode. DFT relaxations from its two sides gave the structures before and after it. Those could stop at 0.05 eV/Å, so either may be a shelf and no true minimum.", "top_above_the_reactants_eV": {"rev-vdW-DF2": 1.49, "r²SCAN+rVV10": 1.62, "optB88-vdW": 1.52, "RPBE": 1.54, "range": "0.13 eV, 8% of their mean size (0.13 eV without RPBE)"}, "reaction_energy_eV": {"rev-vdW-DF2": 1.18, "r²SCAN+rVV10": 1.26, "optB88-vdW": 1.17, "RPBE": 1.15, "range": "0.11 eV, 9% of their mean size (0.09 eV without RPBE)", "signs": "agree"}, "rates": {"about": "By transition-state theory, at kT/h over the highest in free energy of the top and the two sides, with no tunnelling, diffusion or count of equivalent paths. Where two fragments meet, a constant is per site, and is to be multiplied by both coverages. The adsorbate's atoms vibrate harmonically on a rigid slab, with imaginary modes and those under 50 cm⁻¹ raised to that, which understates the entropy of what is loosely bound.", "°C": [200, 300, 400], "forward": {"rev-vdW-DF2_zero_point_change_to_the_top_eV": -0.09, "rev-vdW-DF2_prefactor_over_the_top_at_300_°C_per_s": "1.4e+13", "log10_rate_constant_per_s": {"rev-vdW-DF2": [-1.9, 0.8, 2.7], "r²SCAN+rVV10": [-3.3, -0.3, 1.7], "optB88-vdW": [-2.2, 0.6, 2.5], "RPBE": [-2.4, 0.4, 2.4], "range": [1.4, 1.1, 1.0], "range_without_RPBE": [1.4, 1.1, 1.0]}}, "backward": {"rev-vdW-DF2_zero_point_change_to_the_top_eV": -0.04, "rev-vdW-DF2_prefactor_over_the_top_at_300_°C_per_s": "5.2e+12", "log10_rate_constant_per_s": {"rev-vdW-DF2": [9.8, 10.3, 10.7], "r²SCAN+rVV10": [9.2, 9.9, 10.3], "optB88-vdW": [9.5, 10.1, 10.5], "RPBE": [9.0, 9.7, 10.2], "range": [0.8, 0.6, 0.5], "range_without_RPBE": [0.6, 0.4, 0.4]}}}, "in_rev-vdW-DF2": {"apart": {"TiH(NH)*": "Ti to 1 N and 4 Ti; H to 1 Ti; N to 1 Ti", "Ti(NH)*": "Ti to 1 N and 4 Ti; N to 1 Ti", "H*": "H to 1 Ti"}, "along_the_path": {"before": {"eV_against_the_top_on_the_structures_mesh": -1.53, "parting_Ti1–H2_Å": 1.93, "bonded": "Ti to 1 N and 4 Ti; H to 1 Ti; N to 1 Ti"}, "top": {"eV_against_the_top_on_the_structures_mesh": 0.0, "parting_Ti1–H2_Å": 3.61, "bonded": "Ti to 1 N and 4 Ti; H to 1 Ti; N to 1 Ti"}, "after": {"eV_against_the_top_on_the_structures_mesh": -0.32, "parting_Ti1–H2_Å": 4.83, "bonded": "Ti to 1 N and 4 Ti; H to 1 Ti; N to 1 Ti"}}, "at_the_top": {"bonds_to_the_slab_Å": {"Ti1–N(s)": [1.9], "Ti1–Ti(s)": [2.83, 2.94, 3.04, 3.04], "H2–Ti(s)": [1.99], "N3–Ti(s)": [2.05]}, "own_bonds_Å": {"Ti1–N3": 1.81, "N3–H4": 1.02}, "bader_charge_e": -0.41, "bader_charges_e": {"Ti1": 1.07, "H2": -0.51, "N3": -1.33, "H4": 0.36}, "work_function_eV": {"clean": 3.17, "with_it": 3.37}, "d_band_centre_of_the_bonded_atoms_when_clean_eV": 0.79, "largest_move_of_a_slab_atom_Å": 0.22, "wavenumbers_cm-1": "436i 86 143 156 234 303 343 474 729 766 918 3429", "structure_Å": "Ti1 0.00 0.00 1.93; H2 -3.56 0.48 1.57; N3 1.78 0.29 2.09; H4 2.52 0.45 2.77; Ti(s) -2.25 -0.47 -0.05; Ti(s) 0.37 -2.24 -0.08; Ti(s) -0.46 2.08 -0.10; Ti(s) 2.10 0.34 0.06; N(s) -0.06 -0.08 0.04; Ti(s) -4.57 1.13 -0.01"}}, "run_times": ["a search for a fragment's poses with the learned potential PET-MAD (100 atoms): 133 s on 16 vCPUs (AMD EPYC).", "a search for a step's saddles with the learned potential PET-MAD (100 atoms): 1,510 s on 16 vCPUs (Intel Xeon).", "rev-vdW-DF2 search for a saddle and its ends in our DFT code, with the learned potential PET-MAD choosing the steps, 2 runs (100 atoms): 615 to 1,476 s each on 16 vCPUs (AMD EPYC, Intel Xeon).", "rev-vdW-DF2 relaxation of a slab in our DFT code (96 atoms): 72 s on 16 vCPUs (Intel Xeon).", "rev-vdW-DF2 single point on a slab in our DFT code, with a search for lower electronic states, 3 runs (96 to 100 atoms): 50 to 317 s each on 16 vCPUs (AMD EPYC, Intel Xeon).", "r²SCAN+rVV10 single point on a slab in our DFT code, with a search for lower electronic states, 2 runs (96 to 100 atoms): 131 to 228 s each on 16 vCPUs (AMD EPYC).", "optB88-vdW single point on a slab in our DFT code, with a search for lower electronic states, 2 runs (96 to 100 atoms): 61 to 105 s each on 16 vCPUs (AMD EPYC, Intel Xeon).", "RPBE single point on a slab in our DFT code, with a search for lower electronic states, 2 runs (96 to 100 atoms): 47 to 64 s each on 16 vCPUs (AMD EPYC, Intel Xeon).", "searches for saddles and their ends with a learned potential, and not DFT (100 atoms): 20 s on one shared H100.", "rev-vdW-DF2 force constants of an adsorbate by finite differences in our DFT code (100 atoms): 1,194 s on 16 vCPUs (Intel Xeon)."]}